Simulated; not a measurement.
{"formula": "RaSr(O2)2", "space_group": "C2/m", "property": "refractive index and optical absorption", "method": {"name": "r²SCAN by independent particles, moved to HSE06's gap, without excitons, local fields, phonons or spin–orbit coupling", "program": "dft", "known_error": "In our tests on 54 crystals with direct gaps over 1.2 eV, it missed the refractive index measured below the gap by 3% on average, while Abbe numbers were about a quarter too high, and absorption near the edge was often only half the measured."}, "notes": ["Local fields, which are strong in a molecule or a molecular ion, would lower the index most along its bonds, and can halve the birefringence.", "Coordinates of k are in the reciprocal axes of the conventional cell.", "The remaining notes are on the crystal's structure and ground state.", "Nearly all the compounds of Ra from which the hull is built are copies of like elements' compounds, so a missing competing phase is likelier than usual.", "The gap in r²SCAN is typically 20 to 30% too narrow, by our tests."], "values": {"refractive_index_at_long_wavelengths": 1.77, "electronic_permittivity": 3.13, "refractive_index_at_589_nm": 1.79, "refractive_index_at_589_nm_by_polarisation": {"along b": 1.73, "at 32° from c": 1.77, "at 29° from a": 1.88}, "birefringence_at_long_wavelengths": 0.138, "birefringence_at_589_nm": 0.148, "abbe_number": 46, "onset_of_direct_absorption_at_1_per_μm_eV": 4.85, "onset_above_band_gap_eV": 0.38, "onset_of_direct_absorption_at_10_per_μm_eV": 5.23, "direct_absorption_at_589_nm_per_μm": 0, "efficiency_of_an_ideal_solar_cell_0.5_μm_thick_by_direct_absorption_percent": 0.0}, "structure": {"cell": {"a": 6.483, "b": 5.287, "c": 5.933, "beta": 92.58}, "sites": [["Ra", "2a", 0, 0, 0], ["Sr", "2d", 0, 0.5, 0.5], ["O", "4i", 0.114, 0, 0.4996], ["O", "4i", 0.4276, 0, 0.0927]], "relaxed_in": "r²SCAN", "starting_structure": "a guess, made by putting other elements into another crystal's structure, with its cell estimated from like compounds, by learned potentials and a fit to DFT's volumes"}, "ground_state": {"method": "r²SCAN", "program": "dft", "energy_above_hull_meV_per_atom": 59, "magnetic_order": "none"}, "notes_on_the_results": {"notes": ["Every transition is moved up by 1.42 eV, which makes the least direct gap 4.83 eV, as in HSE06. The band gap in HSE06 is 4.47 eV, and without phonons nothing is absorbed between the two.", "The transition across r²SCAN's least direct gap, at the zone-boundary point k = (0.5, 0.5, −0.5), is weak: its Kane energy 2|p|²/m is 0.26 eV, as a mean over polarisations. No transition at that point up to 3.0 eV higher has a mean Kane energy of 1 eV.", "Some polarisation reaches 1 per μm at 4.83 eV, and at 5.10 eV all of them do, a spread of 0.27 eV. The first polarisation lies at 22° from c and the last along b, 90° apart.", "Up to 12 eV, the mean ε₂, smoothed by 0.1 eV, has peaks of 0.98 at 6.1 eV, 1.8 at 7.9 eV and 4.6 at 11.2 eV.", "The onsets share the error of HSE06's gap. In our tests on crystals other than halides to which it gave 4 to 6 eV, HSE06 missed 14 measured band gaps by 0.4 eV on average, nearly always too narrow, and 28 edges of absorption by as much, either way."]}, "run_times": {"this_property": ["HSE06 single point with band energies (6 atoms, 75 k-points, bands at 9 k-points): 11 s on 16 vCPUs (Intel Xeon).", "r²SCAN single point with independent-particle optics, 2 runs (6 atoms, 192 k-points): 23 s (1 k-point for the optics, 21 empty bands) and 7.2 min (32 empty bands, k·p interpolation between the k-points) on 4 vCPUs (Intel Xeon).", "Together these used 33 vCPU-minutes."]}}